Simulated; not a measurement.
{"formula": "ScPtSb", "space_group": "F-43m", "property": "point defect", "of": {"defect": "Sb vacancy"}, "method": {"name": "HSE06 supercell at one k-point, with the atoms held where r²SCAN left them after a search in PBEsol, and corrected for its size", "program": "VASP 6.6.1, with our DFT code for the band gap and the permittivities, our DFT code for the step to the valence-band top, and pydefect 0.10.1 for the correction", "known_error": "This sort of defect wasn't checked systematically, but donors' levels deeper than 0.1 eV were 0.3 eV from measured ones on average, and anion vacancies' 0.5 eV. Any check of this hybrid's levels against measurement, here or in the notes, used r²SCAN's step from the supercell's highest filled level to the valence-band top. None was repeated with the hybrid's own step, which is used here. That step is calculated in our DFT code, and is taken to be the same in VASP."}, "notes": ["The remaining notes are on the crystal's structure and ground state.", "With spin–orbit coupling a gap in r²SCAN is usually too narrow, so it needn't be nearer the real one than the gap without."], "caution": "Some of these results are doubtful; see the notes after them.", "structure": {"cell": {"a": 6.352}, "sites": [["Sc", "4a", 0, 0, 0], ["Pt", "4c", 0.25, 0.25, 0.25], ["Sb", "4b", 0.5, 0.5, 0.5]], "relaxed_in": "r²SCAN", "starting_structure": "a calculated one from the Materials Project"}, "values": {"host_band_gap_eV": 0.94, "stable_charges": [0, -1, -2], "further_charges_may_be_stable": true, "transition_levels": [{"charges": "0/-1", "above_valence_band_eV": 0.36, "below_conduction_band_eV": 0.58}, {"charges": "-1/-2", "above_valence_band_eV": 0.49, "below_conduction_band_eV": 0.45}]}, "ground_state": {"method": "r²SCAN", "program": "our DFT code", "energy_above_hull_meV_per_atom": 0, "magnetic_order": "none"}, "notes_on_the_results": {"notes": ["Charges from +3 to −3 were calculated, in a supercell of 48 atoms whose images lie 11.0 Å apart. There, at one mean-value k-point, away from Γ, VASP relaxed 19 defect structures with PBEsol, and then, with r²SCAN, the best at each charge that the defect held. A relaxation stops, often at its first step in the second functional, once it is predicted to gain under 4 meV more in the first or 8 meV in the second, and that gain is counted. One that runs out of steps may have up to 50 meV left. The size correction (after Kumagai and Oba) uses a static permittivity of 18.7.", "VASP then ran HSE06 on five of the defect's structures and on the perfect cell, with the atoms held. Those are the states that were stable in r²SCAN or might become so, and the hybrid hasn't tested any other charge. The valence-band top is the perfect cell's highest level, moved by HSE06's own step from its k-point to the true top, and the gap of 0.9 eV is HSE06's by our DFT code. These values leave out spin–orbit coupling, which narrows the ground state's gap by 0.16 eV. The step from the perfect cell's highest filled level to the valence-band top is 0.58 eV, by two HSE06 runs in our DFT code on r²SCAN's structures: the perfect supercell at its one k-point, and the crystal's own cell on a k-mesh. Having only one k-point shifts that level, usually downwards through the exact exchange, and counting the step from it cancels that error.", "A carrier is widely spread in the hybrid. In so small a cell its exchange with itself and the size correction then make its level too deep, so that isn't settled.", "A charge of +1 or −3 isn't counted, since its last carriers may belong to the host, and stay near the defect only in so small a cell. But it may be a real state of the defect.", "As the Fermi level rises through the gap, the defect's charge seems to go from +1 to 0, then −1, then −2, then −3. (+1/0) isn't settled, and came out 0.14 eV above the valence-band top and 0.80 eV below the conduction-band bottom. (0/−1) lies 0.36 eV above the valence-band top and 0.58 eV below the conduction-band bottom. (−1/−2) lies 0.49 eV above the valence-band top and 0.45 eV below the conduction-band bottom.", "Counting from the valence-band top, the study from r²SCAN's energies, in the same gap, has (0/−1) at 0.26 eV; (−1/−2) at 0.49 eV.", "At a charge of +1, its 4 nearest Pt (at first 2.75 Å away) move about 0.1 Å outwards, and its 6 nearest Sc (at first 3.18 Å away) move by under 0.05 Å on average. At a charge of 0, with one unpaired electron and 63% of the atoms' spin on six Sc and one Pt, its 4 nearest Pt (at first 2.75 Å away) move about 0.1 Å outwards, and its 6 nearest Sc (at first 3.18 Å away) move about 0.05 Å inwards. At a charge of −1, its 4 nearest Pt (at first 2.75 Å away) move about 0.1 Å outwards, and its 6 nearest Sc (at first 3.18 Å away) move about 0.1 Å inwards. At a charge of −2, with one unpaired electron and 53% of the atoms' spin on three Sc and two Pt, its 4 nearest Pt (at first 2.75 Å away) move about 0.1 Å outwards, and its 6 nearest Sc (at first 3.18 Å away) move about 0.1 Å inwards. At a charge of −3, its 4 nearest Pt (at first 2.75 Å away) move about 0.1 Å outwards, and its 6 nearest Sc (at first 3.18 Å away) move about 0.15 Å inwards.", "At a charge of −3 a carrier has a wide orbital, which in so small a cell gains up to 0.13 eV too much by exchange with itself, so it may be bound that much less.", "That near the conduction-band bottom, and at so high a charge, (−2/−3) may not lie in the gap at all, given the error of the correction for the cell's size.", "The charge −1 is stable by only 0.07 eV, which is within this method's error, so it may not be stable at all.", "Separate calculations, on this crystal or similar ones, suggest that, at a charge of −3, the vacancy may have a lower structure than this search found, in which an atom of another element has left its own site for the empty one. So the values that this is estimated to change most aren't given, and others may be off by some tenths of an eV. The other values and notes are for the structures that were found, which may persist behind a barrier that wasn't calculated.", "The remaining notes are on the crystal's structure and ground state.", "Without spin–orbit coupling, a narrow gap in r²SCAN of a compound of Sb, Te, Hg or Tl can be too wide as well as too narrow."]}, "run_times": {"this_property": ["Our DFT code, r²SCAN single point (3 atoms, 5×5×5 k-mesh): 4 s on 4 vCPUs (Intel Xeon).", "Our DFT code, HSE06 single point (3 atoms, 6×6×6 k-mesh): 6 s on 16 vCPUs (AMD EPYC).", "Our DFT code, r²SCAN single point with band energies (3 atoms, 7×7×7 k-mesh, bands at 4 k-points): 6 s on 4 vCPUs (AMD EPYC).", "Our DFT code, r²SCAN DFPT Γ-point phonons, permittivity and Born charges with their ground state (3 atoms, 7×7×7 k-mesh, further k-points of its own for the field's response): 21 s on 4 vCPUs (Intel Xeon).", "pydefect, finite-size charge corrections, 25 runs: 1 to 2 s each on 4 vCPUs, summing to 48 s.", "Our DFT code, HSE06 single point of the perfect supercell for the step to the valence-band top (48 atoms, 1 k-point): 25 s on 16 vCPUs (Intel Xeon).", "Our DFT code, HSE06 single point with band edges for the step to the valence-band top (3 atoms, 392 k-points): 17 s on 16 vCPUs (Intel Xeon).", "Its runs, timed or not, include those on the perfect crystal, and the semilocal search for the defect's structures."]}}